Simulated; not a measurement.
{"formula": "Sr2PdCu4Si3", "space_group": "P-4m2", "property": "optical response and colour of a metal", "method": {"name": "r²SCAN", "program": "dft", "known_error": "In our tests on 21 metals, its reflectance near 633 nm missed the measured one by 4 percentage points in the median, but by 19 to 28 in copper, TiN and AuAl₂, and in an earlier test by 38 in VN."}, "notes": ["The spectrum is that of independent particles, without local fields or spin–orbit coupling. The free electrons' damping isn't calculated, but taken as 0.1 eV. The transitions between bands are smeared by 0.1 eV, and their lifetimes, which would smooth peaks and dips, are left out.", "A reflectance is a flat surface's at normal incidence, and the colour is that of its mirror reflection in daylight. They and ε are means over polarisations. The film is free-standing and has that mean ε, and the sunlight is AM1.5G. The sphere is far smaller than the wavelength, and a value for a range is a mean over photon energy. The dip is the lowest clear local minimum from 390 to 750 nm, and its place is only rough.", "r²SCAN puts the filled d bands of Cu too high, so any transitions from them begin too low, in a true metal by some tenths of an eV.", "The lowest plasmon is taken as the first energy at which ε₁ rises through zero with an ε₂ under 2, or under 5 if that zero is sharp. The strongest peak of energy loss can lie far higher. Over 8 eV ε₁ often grazes zero, so the plasmon can be many eV wide, and another zero could have counted. Its energy hasn't been tested against measurement."], "values": {"unscreened_plasma_energy_of_free_electrons_eV": 4.74, "least_unscreened_plasma_energy_over_polarisations_eV": 2.88, "polarisation_of_plasmon_and_onset": "across c", "lowest_plasmon_eV": 13.76, "interband_onset_eV": null, "reflectance_percent": {"450 nm": 50, "550 nm": 49, "633 nm": 57, "650 nm": 58}, "permittivity_at_633_nm": {"ε1": -5.8, "ε2": 12}, "dip_in_reflectance": {"wavelength_nm": 480, "reflectance_percent": 46}, "interband_ε2": {"0.5 eV": 66, "0.75 eV": 37, "1 eV": 27, "1.25 eV": 17, "1.5 eV": 15, "2 eV": 11, "3 eV": 7.4, "5 eV": 6.4}, "plasmonic_quality_−ε1/ε2_at_633_nm": 0.49, "colour_CIELAB": {"L*": 77, "a*": 6, "b*": 1, "C*": 6}, "sunlight_absorbed_by_an_opaque_piece_percent": 38, "daylight_through_a_10_nm_film_percent": 39, "width_of_hyperbolic_range_eV": 0.0, "absorption_of_a_small_sphere_in_water_um2_per_um3": {"400 to 700 nm": 27, "700 to 1350 nm": 6.7}, "mean_interband_ε2_from_800_to_2500_nm": 28}, "structure": {"cell": {"a": 4.167, "c": 10.082}, "sites": [["Sr", "2g", 0, 0.5, 0.2509], ["Pd", "1a", 0, 0, 0], ["Cu", "1c", 0.5, 0.5, 0.5], ["Cu", "1d", 0, 0, 0.5], ["Cu", "2g", 0, 0.5, 0.8619], ["Si", "1b", 0.5, 0.5, 0], ["Si", "2g", 0, 0.5, 0.6213]], "relaxed_in": "r²SCAN", "starting_structure": "a calculated one from the Alexandria database"}, "ground_state": {"method": "r²SCAN", "program": "dft", "energy_above_hull_meV_per_atom": 114, "magnetic_order": "none"}, "notes_on_the_results": {"notes": ["The free electrons' plasma energy is 4.74 eV (5.4 across c and 2.9 along c). The plasmon is given for light polarised across c, where the crystal conducts best. That polarisation's ε₁ first rises through zero at 2.53 eV, but with an ε₂ of 11 that is too damped to count as a plasmon. The lowest zero that is sharp, or has little loss, is the plasmon at 13.76 eV. By axis, the lowest plasmons are: none under 8 eV (a zero at 2.53 eV is too damped) across c and 3.13 eV (a zero at 0.18 eV is too damped) along c.", "For light polarised across c, the ε₂ of the transitions between bands is already over 1 at 0.3 eV, the lowest energy that is looked at, so no onset is given. A clear window, in which it stays under 1 just above the plasmon, is looked for only where the plasmon lies under 5 eV.", "At 633 nm, by axis, ε is −4.1 + 11i across c and −9.2 + 13i along c. Depending on the polarisation, it reflects 53% across c and 64% along c, a contrast of 11 points.", "Between 0.5 and 5 eV, a small sphere of it in water absorbs with its most prominent peak at 3.00 eV, where its cross-section for each volume is 46 μm² per μm³ and ε is −1.8 + 3.8i for the polarisation that absorbs most. By 5 eV that cross-section has risen further, to 72. The sphere's plasmon needs ε₁ near −3.5 and a small ε₂.", "From 3.14 eV to 4.57 eV, ε₁ is negative for one polarisation and positive for another, and that is the widest of several such stretches. But to count as hyperbolic it has to be larger in size than ε₂ in both, and no such range is 0.05 eV wide. Within that stretch it comes nearest at 3.21 eV, where ε is −2.3 + 7.9i across c and 1.1 + 3.4i along c."]}, "run_times": {"this_property": ["r²SCAN single point with independent-particle optics (10 atoms, 384 k-points, 192-point k-mesh for the optics, 133 bands, k·p interpolation between the k-points): 3.1 min on 4 vCPUs (Intel Xeon)."]}}